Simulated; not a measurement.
{"material": "PtBi2", "space_group": "Pa-3 (205)", "method": "Plane-wave PAW DFT in our DFT code, on a perfect, fully ordered crystal, which may really be disordered, or stable only at another pressure or temperature. The main method, r²SCAN, relaxed it at 0 K within its space group, and searched its primitive cell for a lower electronic or magnetic state. Its Fermi surface is in r²SCAN, PBEsol, LAK (the meta-GGA of Lebeda, Aschebrock and Kümmel), HSE06 and r²SCAN with spin–orbit coupling, all from that structure and any moments, with no further search. Spin–orbit coupling is left out unless it's named. The interpolated bands were cut into sheets at a row of energies, for a thermal mean at 295 K, and Chambers's formula was summed over the electrons' semiclassical orbits on them, without magnetic breakdown. Except in any section on phonons, the scattering isn't calculated. Every state is assumed to have either the same mean free path λ or the same relaxation time, whose size then cancels from the weak-field Hall coefficient. In r²SCAN, PBEsol, LAK, HSE06 and r²SCAN with spin–orbit coupling the sheets are the program's coarser ones, since the run with the usual ones failed. The Hall tensors for assumed scattering in r²SCAN, PBEsol, LAK, HSE06 and r²SCAN with spin–orbit coupling, at 295 K, and any bands' parts of them, come instead from further runs, in which our own code summed the weak-field limit of Chambers's formula over the sheets' triangles, with no orbits. Those sheets were cut at the usual accuracy, though in PBEsol, LAK, HSE06 and r²SCAN with spin–orbit coupling without the program's optional refinement.", "definitions": "The Hall tensor R is that of E = (R B) × J, and is negative for electrons. Its mean is a third of its trace. The Hall density is 1/|eR|, from that mean, and counts the carriers only for a single round pocket. ρλ is the resistivity times an equal path, and its mean is that of the mean conductivity. The Hall mobility is the size of the mean R over the mean resistivity, so in an anisotropic metal it mixes directions. It's left out where the anisotropy is extreme, or puts it above the mobility for every choice of axes. The ballistic conductance is per area of the named plane. x lies along a, y in the plane of a and b, and z at right angles to both.", "tests": "Our tests, as shares of a Hall tensor's largest component (or of 0.5e-10 m³/C, if that is more), for assumed scattering: in the main method, finer meshes and sheets moved about 4,000 metals' tensors at 0 K by a median 0.3%, about one in 100 by over 10%, and the worst by 56%. Our own sum over the triangles stands in for the orbits where the usual sheets failed, where ρλ differs over tenfold between directions, or where the tensors at 0 and 295 K lie very far apart. In PBEsol, VASP with BoltzTraP2 repeated 131 cells of up to 8 atoms within a median 2.5% for equal paths and 5% for equal times, though a tenth were over about 20% off, and the worst 73%. The finer settings moved the mean transverse magnetoresistance at 100 T nm by a median 0.3% of itself and up to 20%, where it's over 0.001%. HSE06's k-mesh is twice as coarse as the others', and neither it nor the phonons' meshes were tested.", "lab_check": "Our Hall coefficients missed their lab check, which was fixed beforehand for equal paths. In 15 nonmagnetic compounds at room temperature, two of them silicides and none an aluminide, the main method's differed from the measured ones by a median 59%, with one sign wrong, and 5 of 14 elements' signs were wrong too. For equal times the compounds' differed by 57%, with no sign wrong. With the phonons' own scattering they differed by 39%, with no sign wrong, in the 14 that gave a value. Most of the measurements are of films or were read off figures, and three doubtful ones were left out. Other studies of three of our worst misses, which we looked for only afterwards, differ from those used by up to tenfold and lie nearer to ours, so these figures may overstate our errors up to twofold.", "series": ["The Bi–Pt system: Hall coefficients"], "doubts": ["Dispersion may matter to its structure, and was left out, so any weakly bound layers or chains may lie too far apart.", "Some of these results are doubtful; see the notes after them."], "with_the_phonons'_scattering": "Its phonons weren't calculated, so its stability is unchecked too.", "Hall_coefficient_at_295_K_for_assumed_scattering_1e-10_m3_C": {"r²SCAN": {"equal_mean_free_paths": 5.28, "equal_relaxation_times": -3.16}, "PBEsol": {"equal_mean_free_paths": 4.28, "equal_relaxation_times": -1.26}, "LAK": {"equal_mean_free_paths": 6.22, "equal_relaxation_times": -5.38}, "HSE06": {"equal_mean_free_paths": 5.95, "equal_relaxation_times": -3.08}, "r²SCAN with spin–orbit coupling": {"equal_mean_free_paths": 25.9, "equal_relaxation_times": 25.8}}, "its_mean_for_equal_paths": {"sign": "All 5 methods with a value have it positive, though they share that assumption.", "range_across_methods_1e-10_m3_C": 21.6, "as_percent_of_their_mean_size": 230.0, "equal_times_give_the_opposite_sign_in": ["r²SCAN", "PBEsol", "LAK", "HSE06"]}, "from_that_mean": {"r²SCAN with spin–orbit coupling": {"sign": "as of holes", "Hall_density_1e22_per_cm3": 0.241, "Hall_density_per_atom": 0.0624, "Hall_mobility_for_each_nm_of_path_cm2_V_s": 4.43}}, "by_band_in_r²SCAN_for_equal_paths": {"about": "The bands near the Fermi level, upwards in energy, but for those with next to no part. Two that a screw axis sticks together on a face of the zone count as one.", "bands": [{"percent_of_the_conductivity": 56.5, "part_of_the_mean_Hall_coefficient_1e-10_m3_C": 19.2}, {"percent_of_the_conductivity": 37.7, "part_of_the_mean_Hall_coefficient_1e-10_m3_C": -11.0}, {"percent_of_the_conductivity": 5.7, "part_of_the_mean_Hall_coefficient_1e-10_m3_C": -2.92}]}, "magnetoresistance": {"about": "The rise of the resistivity in a field, in % and to no finer than 0.001, for equal paths. It depends only on the field times the path. A mean is over fields and currents along x, y and z. These values have no lab check.", "transverse_mean": {"r²SCAN": {"100 T nm": 4.4, "1000 T nm": 140.0}, "PBEsol": {"100 T nm": 4.6, "1000 T nm": 130.0}, "LAK": {"100 T nm": 4.4, "1000 T nm": 140.0}, "HSE06": {"100 T nm": 4.4, "1000 T nm": 140.0}, "r²SCAN with spin–orbit coupling": {"100 T nm": 4.0, "1000 T nm": 180.0}}, "longitudinal_mean": {"r²SCAN": {"100 T nm": 1.8, "1000 T nm": 28.0}, "PBEsol": {"100 T nm": 2.0, "1000 T nm": 30.0}, "LAK": {"100 T nm": 1.7, "1000 T nm": 29.0}, "HSE06": {"100 T nm": 1.6, "1000 T nm": 25.0}, "r²SCAN with spin–orbit coupling": {"100 T nm": 1.2, "1000 T nm": 15.0}}}, "Fermi_surface": {"r²SCAN": {"rho_lambda_1e-16_ohm_m2": 29.3, "mean_speed_1e5_m_s": 6.79, "ballistic_conductance_1e15_S_m2": {"(001)": 0.259, "(110)": 0.253, "(111)": 0.25}}, "PBEsol": {"rho_lambda_1e-16_ohm_m2": 26.7, "mean_speed_1e5_m_s": 6.7, "ballistic_conductance_1e15_S_m2": {"(001)": 0.285, "(110)": 0.278, "(111)": 0.275}}, "LAK": {"rho_lambda_1e-16_ohm_m2": 31.4, "mean_speed_1e5_m_s": 6.74, "ballistic_conductance_1e15_S_m2": {"(001)": 0.242, "(110)": 0.237, "(111)": 0.234}}, "HSE06": {"rho_lambda_1e-16_ohm_m2": 30.8, "mean_speed_1e5_m_s": 7.34, "ballistic_conductance_1e15_S_m2": {"(001)": 0.245, "(110)": 0.241, "(111)": 0.239}}, "r²SCAN with spin–orbit coupling": {"rho_lambda_1e-16_ohm_m2": 58.3, "mean_speed_1e5_m_s": 5.23, "ballistic_conductance_1e15_S_m2": {"(001)": 0.131, "(110)": 0.127, "(111)": 0.127}}}, "at_0_K": {"Hall_coefficient_1e-10_m3_C": {"r²SCAN": {"equal_mean_free_paths": 5.7, "equal_relaxation_times": -2.49}, "r²SCAN with spin–orbit coupling": {"equal_mean_free_paths": 31.7, "equal_relaxation_times": 30.3}}, "largest_change_of_a_component_with_finer_meshes_and_sheets_in_r²SCAN": {"equal_mean_free_paths": {"1e-10_m3_C": 0.012, "percent_of_the_largest_component": 0.2}, "equal_relaxation_times": {"1e-10_m3_C": 0.029, "percent_of_the_largest_component": 1.2}}}, "copper_calculated_likewise": {"Hall_coefficient_at_295_K_1e-10_m3_C": {"with_the_phonons'_scattering": {"r²SCAN": -0.399, "PBEsol": -0.389, "RPBE": -0.477}, "equal_mean_free_paths": {"r²SCAN": -0.357, "PBEsol": -0.358, "LAK": -0.35, "HSE06": -0.375}, "equal_relaxation_times": {"r²SCAN": -0.452, "PBEsol": -0.453, "LAK": -0.444, "HSE06": -0.472}}, "transverse_magnetoresistance_at_100_T_nm_percent": {"r²SCAN": 0.027, "PBEsol": 0.027, "LAK": 0.027, "HSE06": 0.028}}, "structure_in_r²SCAN": {"conventional_cell": {"lengths_A": [6.7688, 6.7688, 6.7688], "angles_deg": [90.0, 90.0, 90.0]}, "primitive_vectors_A": [[6.7688, 0.0, 0.0], [0.0, 6.7688, 0.0], [0.0, 0.0, 6.7688]], "fractional_sites": [["Pt", 0.0, 0.0, 0.0], ["Pt", 0.5, 0.0, 0.5], ["Pt", 0.0, 0.5, 0.5], ["Pt", 0.5, 0.5, 0.0], ["Bi", 0.3711, 0.3711, 0.3711], ["Bi", 0.1289, 0.6289, 0.8711], ["Bi", 0.6289, 0.8711, 0.1289], ["Bi", 0.8711, 0.1289, 0.6289], ["Bi", 0.6289, 0.6289, 0.6289], ["Bi", 0.8711, 0.3711, 0.1289], ["Bi", 0.3711, 0.1289, 0.8711], ["Bi", 0.1289, 0.8711, 0.3711]]}, "notes_on_the_results": {"doubts": ["The mean Hall coefficient's sign depends on the scattering: r²SCAN's for equal paths is the opposite of that for equal times, and so may be wrong.", "In r²SCAN its bands' parts of the mean Hall coefficient for equal paths nearly cancel, so unequal scattering could change even its sign."]}, "run_times": ["r²SCAN relaxation of the crystal, with a search for lower electronic states, in our DFT code (12 atoms): 68 s on 32 vCPUs (AMD EPYC).", "r²SCAN Fermi sheets at 295 K, with their orbits in a magnetic field, in our DFT code, in which at least one calculation stopped for want of memory: 61 s on 16 vCPUs (Intel Xeon).", "r²SCAN Fermi sheets at 295 K, with their orbits in a magnetic field, in our DFT code (12 atoms): 62 s on 16 vCPUs (Intel Xeon).", "r²SCAN Fermi sheets at 0 K, with their orbits in a magnetic field, in our DFT code, 2 runs (12 atoms): 22 to 69 s each on 16 vCPUs (AMD EPYC).", "PBEsol Fermi sheets at 295 K, with their orbits in a magnetic field, in our DFT code, in which at least one calculation stopped for want of memory: 50 s on 16 vCPUs (Intel Xeon).", "PBEsol Fermi sheets at 295 K, with their orbits in a magnetic field, in our DFT code (12 atoms): 115 s on 16 vCPUs (Intel Xeon).", "LAK Fermi sheets at 295 K, with their orbits in a magnetic field, in our DFT code, in which at least one calculation stopped for want of memory: 41 s on 16 vCPUs (AMD EPYC).", "LAK Fermi sheets at 295 K, with their orbits in a magnetic field, in our DFT code (12 atoms): 69 s on 16 vCPUs (Intel Xeon).", "HSE06 Fermi sheets at 295 K, with their orbits in a magnetic field, in our DFT code, in which at least one calculation stopped for want of memory: 167 s on 16 vCPUs (Intel Xeon).", "HSE06 Fermi sheets at 295 K, with their orbits in a magnetic field, in our DFT code (12 atoms): 90 s on 16 vCPUs (AMD EPYC 9755).", "r²SCAN with spin–orbit coupling Fermi sheets at 295 K, with their orbits in a magnetic field, in our DFT code, in which at least one calculation stopped for want of memory: 118 s on 16 vCPUs (AMD EPYC).", "r²SCAN with spin–orbit coupling Fermi sheets at 295 K, with their orbits in a magnetic field, in our DFT code (12 atoms): 75 s on 16 vCPUs (Intel Xeon).", "r²SCAN with spin–orbit coupling Fermi sheets at 0 K, with their orbits in a magnetic field, in our DFT code (12 atoms): 93 s on 16 vCPUs (AMD EPYC).", "r²SCAN Fermi sheets at 295 K, for the sum over their triangles, in our DFT code (12 atoms): 348 s on 16 vCPUs (AMD EPYC).", "PBEsol Fermi sheets at 295 K, for the sum over their triangles, in our DFT code (12 atoms): 26 s on 16 vCPUs (AMD EPYC).", "LAK Fermi sheets at 295 K, for the sum over their triangles, in our DFT code (12 atoms): 28 s on 16 vCPUs (AMD EPYC).", "HSE06 Fermi sheets at 295 K, for the sum over their triangles, in our DFT code (12 atoms): 59 s on 16 vCPUs (AMD EPYC).", "r²SCAN with spin–orbit coupling Fermi sheets at 295 K, for the sum over their triangles, in our DFT code (12 atoms): 135 s on 16 vCPUs (Intel Xeon)."]}